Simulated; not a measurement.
{"formula": "Y2Ta4Al3C3", "space_group": "C2/c", "property": "plasma frequency and Fermi velocity", "method": {"name": "r²SCAN", "program": "The DFT code and BoltzTraP2 26.3.1", "known_error": "In our tests on 28 metals, its plasma frequencies missed the measured ones by 13% in the median and were mostly too high, most of all in the magnets Fe and FeSn, at 1.7 and 2.6 times the measured."}, "notes": ["BoltzTraP2 interpolated the bands from 3302 irreducible k-points. The sums over the Fermi surface are at 300 K, without spin–orbit coupling. The plasma frequency is Drude's, unscreened. All electrons are taken to have one mean free path λ, which isn't calculated. Correlations that make electrons heavier are left out.", "These are the figures of the magnetic order that is given, and can change much with that order."], "caution": "The crystal's structure or ground state is in some doubt; see the notes after the results.", "structure": {"cell": {"a": 9.733, "b": 5.607, "c": 14.44, "beta": 103.37}, "sites": [["Y", "8f", 0.0406, 0.0803, 0.8846], ["Ta", "8f", 0.1106, 0.4042, 0.0791], ["Ta", "8f", 0.2295, 0.4222, 0.4209], ["Al", "4e", 0, 0.425, 0.25], ["Al", "8f", 0.2463, 0.1599, 0.2518], ["C", "4c", 0.25, 0.25, 0], ["C", "8f", 0.0868, 0.2611, 0.4998]], "relaxed_in": "r²SCAN", "starting_structure": "a calculated one from the Open Quantum Materials Database"}, "values": {"plasma_frequency_eV": 2.29, "rms_fermi_velocity_1e5_m_per_s": 2.79, "resistivity_times_mean_free_path_1e-16_ohm_m2": 28.3, "lowest_plasma_frequency_eV": 2.04, "highest_plasma_frequency_eV": 2.67, "resistivity_times_mean_free_path_along_best_axis_1e-16_ohm_m2": 21.7, "resistivity_times_mean_free_path_along_worst_axis_1e-16_ohm_m2": 33.7, "spin_polarisation_of_current_percent": 8}, "ground_state": {"method": "r²SCAN", "program": "dft", "energy_above_hull_meV_per_atom": 0, "magnetic_order": "ferromagnetic", "kind_of_order_is_decided_in_this_method": false}, "notes_on_the_results": {"notes": ["The plasma frequency is 2.67 eV at 7° from a, 2.10 along b and 2.04 at 7° from the normal to the ab plane, with a root mean square of 2.29.", "The resistivity times λ is 21.7 × 10⁻¹⁶ Ω m² at 11° from a, 33.3 at 11° from the normal to the ab plane and 33.7 along b, with a harmonic mean of 28.3.", "The mean plasma frequency is 1.68 eV for the majority spin and 1.55 eV for the minority spin, which add in squares. In these sums the two spins have 0.21 and 0.20 states per eV and atom, with root-mean-square velocities of 2.85 and 2.72 × 10⁵ m/s. With one relaxation time, the current's spin polarisation is 8%, in favour of the majority spin.", "The remaining notes are on the crystal's structure and ground state.", "The magnetic order is undecided, since a rougher run with opposed spins, which are slight within the atomic spheres, ended near or below parallel spins and wasn't followed up. DFT often gives a metal weak moments that the real one lacks, so this one's may not be real."]}, "run_times": {"this_property": ["r²SCAN single point with band energies, 17 runs (24 atoms, 243 k-points, spin-polarised): from 52 s (bands at 61 k-points) to 1.9 min (bands at 472 k-points) on 16 vCPUs (AMD EPYC), summing to 25 min.", "BoltzTraP2, band interpolation and Boltzmann transport, 4 runs (24 atoms, 19 bands): from 5 s (61 irreducible k-points) to 13 s (1,116 irreducible k-points) on 4 vCPUs (AMD EPYC), summing to 29 s.", "BoltzTraP2, band interpolation and Boltzmann transport (24 atoms, 19 bands, 3,302 irreducible k-points): 38 s on 32 vCPUs (AMD EPYC).", "Together these used 7.0 vCPU-hours."]}}